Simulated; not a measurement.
{"formula": "RbInVBr6", "space_group": "P-31c", "property": "electric field gradients and quadrupole couplings", "method": {"name": "r²SCAN+U+rVV10 (U = 1 eV on V)", "program": "dft", "known_error": "In our tests on 74 crystals, none a known magnet or with a U, 83 quadrupole couplings lay typically 10% from the measured ones, but small ones can be far off, and in four salts with nearly degenerate d orbitals Fe's Mössbauer splittings were mostly 1.6 to 3 times too large."}, "notes": ["The gradients are for atoms at rest. Vzz is the tensor's principal value of largest size. A coupling is the size of eQVzz/h, for the isotope's tabulated quadrupole moment Q (Stone, IAEA, INDC(NDS)-0833, 2021).", "Spin–orbit coupling is left out, which can move the gradients at and beside In. In our tests it moved some heavy elements' by next to nothing, and Bi's in Bi₂Se₃ by over half.", "The gradients are those of the magnetic state, whose order, uneven filling of the orbitals or slight distortion can give a site a gradient or an asymmetry that the structure's symmetry forbids. Where it makes a site's atoms differ, the largest is given. An NQR line leaves out the hyperfine field of that order, which would split it.", "The remaining notes are on the crystal's structure and ground state.", "In our tests on five chlorides and bromides, the gap in r²SCAN with a U was up to 1.5 eV too narrow.", "r²SCAN+U+rVV10 can choose the wrong magnetic order, or give one to a crystal that really has none."], "caution": "Some of these results are doubtful; see the notes after them.", "values": {"sites": {"Rb": {"Vzz_1e21_V_per_m2": -2.86, "asymmetry": 0.0, "isotope": "87Rb", "quadrupole_coupling_size_MHz": 9.25, "highest_NQR_line_MHz": 4.62}, "In": {"Vzz_1e21_V_per_m2": 0.46, "asymmetry": 0.08, "isotope": "115In", "quadrupole_coupling_size_MHz": 8.65, "highest_NQR_line_MHz": 1.44}, "V": {"Vzz_1e21_V_per_m2": 0.21, "asymmetry": 0.1, "isotope": "51V", "quadrupole_coupling_size_MHz": 0.26, "highest_NQR_line_MHz": 0.056}, "Br": {"Vzz_1e21_V_per_m2": -21.0, "asymmetry": 0.92, "Vzz_axis": "at 89° to its shortest bond (to V)", "isotope": "79Br", "quadrupole_coupling_size_MHz": 156, "highest_NQR_line_MHz": 88.5}}}, "structure": {"cell": {"a": 6.859, "c": 15.122}, "sites": [["Rb", "2b", 0, 0, 0], ["In", "2c", "1/3", "2/3", 0.25], ["V", "2d", "2/3", "1/3", 0.25], ["Br", "12i", 0.0055, 0.3676, 0.6491]], "relaxed_in": "r²SCAN+U+rVV10 (U = 1 eV on V)", "starting_structure": "a calculated one from the Alexandria database"}, "ground_state": {"method": "r²SCAN+U+rVV10", "program": "dft", "energy_above_hull_meV_per_atom": 25, "magnetic_order": "antiferromagnetic"}, "notes_on_the_results": {"notes": ["By Löwdin's projections, Br's p orbital along the axis of Vzz holds 1.95 electrons, and the two across it 1.76 each on average. These counts move charge from anions to cations, so they compare only between sites with like neighbours, and to about 0.03 electron. In our tests an imbalance of under 0.2 electron followed the gradient poorly.", "Where the asymmetry is near 1, Vzz's sign and axis say little."]}, "run_times": {"this_property": ["r²SCAN+U+rVV10 single point with electric field gradients (36 atoms, 54 k-points, spin-polarised): 2.5 min on 16 vCPUs (Intel Xeon).", "r²SCAN+U+rVV10 single point (36 atoms, 54 k-points, spin-polarised): 2.4 min on 16 vCPUs (Intel Xeon).", "Together these used 79 vCPU-minutes."]}}